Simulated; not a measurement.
{"formula": "Nb3Al", "space_group": "Pm-3n", "property": "lattice thermal conductivity", "of": {"temperature_K": 300}, "method": {"name": "harmonic phonons by finite displacements in r²SCAN", "program": "Our DFT code for the forces and phonopy 4.13 for the interpolation, with our own scripts for the force constants and sums", "known_error": "In our tests of r²SCAN, 11 of 136 crystals with a measured structure had an imaginary mode, and in 7 crystals whose lowest mode was at 20i to 73i cm⁻¹, VASP's lay within 9 cm⁻¹ of it."}, "notes": ["The electrons are smeared by 0.15 eV, which weakens any anomaly that comes from the Fermi surface.", "In a metal an imaginary mode can depend on the functional: in our test on a compound without moments, one of about 70i cm⁻¹ in r²SCAN was a real 75 in PBEsol.", "The k-points can move a metal's low modes far: in our tests a denser mesh raised one by half in one metal, and made a large imaginary one real in another."], "caution": "Some of these results are doubtful; see the notes after them.", "values": {"conductivity_W_per_m_K": null}, "structure": {"cell": {"a": 5.184}, "sites": [["Nb", "6c", 0.25, 0, 0.5], ["Al", "2a", 0, 0, 0]], "relaxed_in": "r²SCAN", "starting_structure": "a calculated one from the Materials Project"}, "ground_state": {"method": "r²SCAN", "program": "our DFT code", "energy_above_hull_meV_per_atom": 37, "magnetic_order": "none"}, "notes_on_the_results": {"notes": ["No conductivity was calculated, since the Boltzmann equation needs every phonon to be real.", "The imaginary modes weren't calculated again with more k-points, although too few can make one where the bands are steep.", "There are imaginary modes at 2 of the 4 wavevectors that were calculated. The lowest calculated mode is 86i cm⁻¹ at Γ. It has 100% of its kinetic energy on Nb. Nb moves furthest. So the crystal, as calculated, would distort at 0 K, unless zero-point motion prevents it. Heat can make such a structure stable, which harmonic phonons can't show."]}, "run_times": {"this_property": ["Our DFT code, r²SCAN single point (8 atoms, 864 k-points): 10 s on 4 vCPUs (AMD EPYC).", "Our DFT code, r²SCAN single point, 8 runs: from 25 s (8 atoms, 864 k-points) to 2.7 min (16 atoms, 432 k-points) on 16 vCPUs (AMD EPYC), summing to 8.6 min.", "phonopy, phonon spectrum and thermal properties from given force constants (8 atoms): 1 s on 4 vCPUs (AMD EPYC).", "phonopy, phonon density of states from given force constants (8 atoms): 1 s on 4 vCPUs (AMD EPYC).", "Together these used 2.3 vCPU-hours."]}}